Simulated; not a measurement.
{"formula": "MnTaWO6", "space_group": "P4_2nm", "property": "orbital make-up of the electronic states", "method": {"name": "r²SCAN+U (U = 1.7 eV on Mn and 3 eV on W), with Löwdin's projections of the states", "program": "our DFT code", "known_error": "In our tests on eleven compounds of Cr to Ni, VASP's U, which acts on other orbitals than our DFT code's, gave the d states 1 to 9 points more of the valence edge, in one made the lowest empty state another band's, and moved the d states' centre up by up to 0.4 eV and the anion's p down by up to 0.6 in the five where those were compared, while another choice of orbitals often changes a share by 10 to 60% of itself."}, "notes": ["Our DFT code projects the states on free atoms' orbitals, made orthogonal by Löwdin's method, and our own script averages over energy, so counts and shares are approximate.", "A shell's centre is the mean energy of the middle 80% of its filled states, over all its element's atoms, and its marks are the means around their 10% and 90% points. Its count includes its share of the bonds, so a formally empty shell has one too.", "What a shell has below the lowest energy that is counted, as in the 2s bands of N, O and F, is left out, so its count can be short.", "Energies are from the valence-band top, and states are counted down to −12 eV. A shell may have gaps between its marks, so its centre is a mean and needn't be a level. Weight in a distant band can pull a mark far out, and the centre too.", "The U lowers the filled states of the shell that it acts on and raises the empty ones, so these figures depend on its size.", "The shares of the highest filled and the lowest empty state are means over any states that are degenerate with them. Those within 0.3 eV can differ, since a flatter band nearby can outweigh that state.", "The rest of the states lies in shells that aren't named, such as most elements' outer s, or in no orbital, as between the atoms. Most metals' empty p shells aren't projected on, so their neighbours' counts and shares take in part of that weight.", "These states are calculated without spin–orbit coupling, which would split Ta 5d and W 5d.", "The remaining notes are on the crystal's structure and ground state.", "The gap in r²SCAN+U may be too narrow, but a U on Mo or W can also open a gap in a crystal that is really a metal.", "The magnetic orders were compared without spin–orbit coupling, which is strong on W, and can change which is lowest.", "r²SCAN+U can choose the wrong magnetic order, or give one to a crystal that really has none."], "caution": "The crystal's structure or ground state is in some doubt; see the notes after the results.", "structure": {"cell": {"a": 4.717, "c": 9.438}, "sites": [["Mn", "2a", 0, 0, 0], ["Ta", "2a", 0, 0, 0.3395], ["W", "2a", 0, 0, 0.6681], ["O", "4c", 0.1873, 0.1873, 0.5009], ["O", "4c", 0.2081, 0.2081, 0.8233], ["O", "4c", 0.2141, 0.2141, 0.1831]], "relaxed_in": "r²SCAN+U (U = 1.7 eV on Mn and 3 eV on W)", "starting_structure": "a calculated one from the Alexandria database"}, "values": {"filled_shells": {"Mn 3d": {"electrons_per_atom": 5.1, "centre_eV": -2.57, "lower_mark_eV": -5.4, "upper_mark_eV": -0.5}, "Ta 5d": {"electrons_per_atom": 2.3, "centre_eV": -5.46, "lower_mark_eV": -7.1, "upper_mark_eV": -2.7}, "W 5d": {"electrons_per_atom": 3.2, "centre_eV": -4.76, "lower_mark_eV": -7.2, "upper_mark_eV": -0.2}, "O 2p": {"electrons_per_atom": 5.0, "centre_eV": -4.24, "lower_mark_eV": -6.7, "upper_mark_eV": -2.0}}, "shares_within_0.3_eV_of_the_valence_band_top_percent": {"W 5d": 38, "O 2p": 34, "Mn 3d": 20, "Ta 5d": 3, "the rest": 4}, "shares_within_0.3_eV_of_the_conduction_band_bottom_percent": {"W 5d": 53, "Ta 5d": 26, "O 2p": 16, "Mn 3d": 2, "the rest": 3}, "shares_of_the_highest_filled_state_percent": {"Mn 3d": 43, "O 2p": 36, "W 5d": 13, "Ta 5d": 3, "the rest": 5}, "shares_of_the_lowest_empty_state_percent": {"W 5d": 53, "Ta 5d": 29, "O 2p": 12, "Mn 3d": 2, "the rest": 3}}, "ground_state": {"method": "r²SCAN+U", "program": "our DFT code", "energy_above_hull_meV_per_atom": 28, "magnetic_order": "antiferromagnetic"}, "notes_on_the_results": {"notes": ["The remaining notes are on the crystal's structure and ground state.", "The electrons with a U may settle in several states, and this is the lowest that a search found in this cell.", "The ground state's band edges weren't searched for again with spin–orbit coupling, so its gap with that may be too wide."]}, "run_times": {"this_property": ["Our DFT code, r²SCAN+U single point with density of states (36 atoms, 4×4×4 k-mesh, 9×9×9 k-mesh for the density of states, spin-polarised): 2.1 min on 16 vCPUs (AMD EPYC)."]}}